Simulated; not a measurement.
{"material": "amorphous SiO₂/largely crystalline HfO₂ with an oxide layer of 50% Sn and 50% Sr", "family": "dipole layers between amorphous silica and largely crystalline hafnia", "design": {"dopant": "Sr", "codopant": "Sn", "share": 50}, "added_cations_1e14_per_cm2": {"Sn": 3.63, "Sr": 3.63}, "method": "Learned potentials made this structure. NEP89 quenched the two films, and PET-MAD relaxed them, and then, with every mass set to 25 u, melted the middle of the stack at 5000 K, held it at 3200 K for 4.5 ps, cooled it to 1400 K in 9 ps and then to 100 K, and relaxed it. r²SCAN at 500 eV (PAW, Γ point, dipole correction) then relaxed it for up to 12 steps, towards 0.12 eV/Å. Atoms tagged 0 stayed where the potentials put them, and those tagged 2 moved as one body. The undoped stacks' and crystalline oxides' values were calculated beforehand in the DFT code, with the same PAW files. A threshold shift is the vacuum step of a blank, which is the same stack with a layer of HfO₂, less this stack's.", "check_against_measurements": "This method missed its check: for six elements, differences between mean shifts were 0.32 V off, where 0.25 was allowed and predicting no change gives 0.44. That supports a large change's direction, and not its size. The other quantities are unchecked. No measured shift was compared for Sn. Measured with Sr alone, in other stacks: the most negative of five caps of unknown dose (Kirsch et al., Applied Physics Letters, 2008), whose shifts were 0.25 to 0.6 V in size (Sivasubramani et al., VLSI Symposium 2007).", "limits": "There is no silicon channel, gate metal or fixed charge, and the layer was put at the interface by hand. The potentials have no explicit long-range electrostatics. PET-MAD's energies favour large dipoles more than r²SCAN's do, so it probably exaggerates differences between layers. The slab's free faces can set its gap. The melt's height is fixed by an assumed volume for each oxide, which the added thickness mostly repeats.", "note": "This is one small glass. Its step scatters from glass to glass by 0.6 to 1.2 V, depending on the layer, so only the mean of many is a prediction. A state's shares are as the DFT code divides it among the atoms, and another division would give other shares.", "zero_of_the_shifts": "The blank only adds HfO₂ to HfO₂, which should shift nothing, yet its vacuum step lies 0.26 ± 0.05 V from that of the stack with no layer, for an unknown cause. So the zero of these shifts is unsure by about that much, and those from the blank were mostly more negative than the measured ones.", "threshold_shift_of_all_cells_V": {"mean": -0.624, "standard_error": 0.077, "cells": 123, "mean_from_the_stack_with_no_layer": -0.378}, "r2SCAN": {"vacuum_step_hafnia_less_silica_eV": 0.117, "slab_gap_eV": 1.275, "highest_filled_state_shares": {"O": 0.93, "Si": 0.0, "Hf": 0.05, "Sn": 0.01, "Sr": 0.02}, "lowest_empty_state_shares": {"O": 0.56, "Si": 0.01, "Hf": 0.02, "Sn": 0.4, "Sr": 0.01}, "threshold_shift_V": -1.687, "largest_force_left_eV_per_angstrom": 0.964, "dopants": {"Sn": {"effective_coordination_number": 4.46, "oxygen_bond_angstrom": 2.015, "share_of_its_oxygens_on_Si": 0.59, "share_of_its_oxygens_on_Hf": 0.41}, "Sr": {"effective_coordination_number": 5.78, "oxygen_bond_angstrom": 2.521, "share_of_its_oxygens_on_Si": 0.71, "share_of_its_oxygens_on_Hf": 0.24}}, "Si_O_Si_bridges": 41, "oxygens_on_one_Si": 14, "O_O_bonds": 0}, "structure_from_the_learned_potentials": {"cell_angstrom": [10.5, 10.5, 29.0], "elements": "O Si Si O O Si Si O O Si O O O O O O Si Si O O O O O Si O O O O O Si O O Si Si Si O O O O O Si O Si O O Si O Si O O O O O O Si Si Si O Si O Si O O O O O Si Si Si O O O O O O O Hf O O Hf Hf O Hf O Hf O O Hf O O O Hf O O Hf O Hf O O Hf O O O O Hf O O O Hf Hf O O O Hf O Hf O Hf O O O Hf O Hf O Hf O O O Hf O O Hf O O Hf O Hf O O O Hf O O O O Sn O O Sr Sr O O Sr O O O Sn O O O Sn Sn Sr", "tags": "01110110100100100000110011110000010110001101001101000110001101001101100012212112121121211212222111121122221221122221211121122112121112212211212211111111111111111111", "positions_angstrom": [[3.617, 1.126, 7.339], [1.504, 1.229, 10.69], [8.531, 2.657, 13.77], [8.078, 0.93, 10.224], [2.63, 7.328, 5.513], [3.927, 4.039, 13.626], [5.077, 1.071, 13.263], [6.095, 4.151, 5.75], [4.855, 2.69, 13.306], [1.507, 3.139, 6.135], [9.418, 0.23, 5.967], [0.207, 4.741, 10.568], [2.141, 4.634, 5.896], [0.182, 6.115, 5.958], [6.243, 2.885, 10.121], [10.441, 2.784, 5.803], [6.279, 2.517, 5.94], [1.749, 6.162, 6.289], [7.219, 9.412, 6.818], [8.988, 1.961, 7.889], [1.291, 2.2, 11.918], [9.992, 3.337, 13.683], [2.459, 2.173, 5.239], [8.832, 9.543, 6.919], [4.707, 4.655, 14.96], [3.952, 8.838, 10.725], [10.156, 7.255, 11.199], [2.34, 3.653, 13.88], [9.32, 8.074, 6.523], [2.61, 7.685, 8.608], [4.846, 8.746, 6.28], [6.202, 2.205, 7.539], [6.778, 5.261, 6.74], [7.532, 10.408, 14.502], [9.443, 6.507, 6.894], [0.176, 1.21, 9.769], [7.808, 2.73, 12.248], [1.699, 2.822, 7.73], [9.465, 6.393, 8.526], [7.808, 2.2, 5.488], [0.38, 7.262, 12.701], [5.834, 7.14, 11.07], [3.26, 8.761, 6.056], [8.175, 5.823, 10.694], [5.09, 1.649, 5.223], [9.194, 1.832, 6.265], [2.798, 1.633, 9.804], [2.378, 8.83, 11.185], [9.324, 9.931, 8.418], [1.736, 8.134, 9.865], [3.969, 6.852, 8.922], [2.619, 8.9, 7.534], [6.53, 4.688, 8.24], [1.734, 10.284, 11.326], [7.028, 1.829, 11.119], [3.077, 2.262, 8.366], [6.088, 8.315, 7.186], [6.265, 6.781, 6.695], [9.661, 5.946, 10.187], [3.954, 4.957, 12.337], [3.602, 1.123, 5.708], [6.004, 0.834, 11.859], [8.343, 5.433, 6.396], [1.749, 6.509, 7.896], [8.665, 1.058, 14.165], [9.894, 7.932, 13.804], [5.746, 3.326, 8.617], [9.273, 0.923, 9.095], [4.926, 7.734, 9.959], [5.972, 8.356, 8.818], [3.092, 10.142, 5.206], [4.138, 3.494, 8.467], [4.184, 2.728, 19.893], [0.247, 7.97, 21.771], [0.296, 9.721, 23.726], [6.673, 9.704, 20.097], [1.662, 9.72, 22.251], [3.756, 4.459, 18.133], [7.881, 9.494, 15.853], [6.91, 2.713, 22.269], [0.01, 8.009, 19.669], [5.499, 0.968, 21.781], [7.95, 2.662, 18.498], [6.648, 7.995, 18.148], [9.502, 4.464, 23.361], [1.428, 7.993, 18.307], [8.354, 9.717, 23.791], [10.464, 4.471, 19.669], [1.222, 4.606, 18.144], [8.022, 4.463, 21.982], [8.994, 4.417, 18.136], [6.91, 6.214, 22.269], [3.097, 9.718, 23.785], [8.356, 6.217, 23.791], [1.661, 2.719, 22.248], [7.641, 3.413, 14.889], [5.27, 7.968, 19.607], [3.812, 0.996, 18.101], [6.49, 4.534, 17.677], [6.914, 9.715, 22.264], [1.302, 0.847, 18.172], [4.142, 6.249, 19.867], [5.54, 2.713, 23.741], [5.495, 4.462, 21.783], [1.66, 6.22, 22.25], [2.776, 7.97, 21.967], [2.104, 2.679, 16.4], [8.025, 7.965, 21.977], [9.5, 7.966, 23.361], [5.192, 4.474, 19.561], [9.387, 6.244, 19.881], [5.496, 7.959, 21.782], [8.355, 2.713, 23.794], [9.502, 0.966, 23.36], [5.541, 6.211, 23.741], [2.61, 9.765, 18.34], [0.245, 4.468, 21.769], [5.191, 0.966, 19.603], [1.375, 9.744, 20.156], [9.133, 8.023, 18.101], [0.298, 2.719, 23.726], [2.61, 2.688, 18.272], [6.687, 2.853, 20.048], [4.243, 4.467, 23.363], [5.54, 9.715, 23.732], [2.608, 6.201, 18.411], [1.39, 6.19, 20.154], [2.779, 0.967, 21.965], [9.346, 2.689, 19.954], [4.244, 7.966, 23.363], [6.675, 6.13, 20.024], [6.933, 6.258, 14.004], [10.497, 0.952, 19.647], [2.775, 4.472, 21.967], [0.296, 6.217, 23.727], [7.905, 9.735, 18.393], [0.25, 0.973, 21.769], [4.245, 0.966, 23.361], [9.074, 1.008, 18.064], [1.376, 2.73, 20.048], [8.027, 0.966, 21.974], [7.985, 6.319, 18.398], [3.098, 2.718, 23.778], [3.098, 6.22, 23.782], [4.128, 9.67, 19.805], [3.961, 7.914, 17.938], [0.936, 4.061, 12.375], [2.407, 6.396, 16.338], [3.74, 0.271, 13.367], [6.313, 5.028, 11.924], [0.903, 4.621, 15.728], [2.581, 9.581, 16.265], [7.538, 9.171, 13.414], [1.981, 0.97, 14.779], [0.695, 5.794, 13.283], [1.818, 8.046, 12.497], [6.608, 0.984, 18.162], [8.122, 7.687, 14.767], [9.331, 9.748, 19.881], [8.075, 6.286, 16.256], [6.113, 0.666, 14.488], [6.569, 4.947, 15.604], [3.634, 7.91, 15.828], [7.829, 8.386, 11.091]]}, "structure_after_r2SCAN": {"cell_angstrom": [10.5, 10.5, 29.0], "elements": "O Si Si O O Si Si O O Si O O O O O O Si Si O O O O O Si O O O O O Si O O Si Si Si O O O O O Si O Si O O Si O Si O O O O O O Si Si Si O Si O Si O O O O O Si Si Si O O O O O O O Hf O O Hf Hf O Hf O Hf O O Hf O O O Hf O O Hf O Hf O O Hf O O O O Hf O O O Hf Hf O O O Hf O Hf O Hf O O O Hf O Hf O Hf O O O Hf O O Hf O O Hf O Hf O O O Hf O O O O Sn O O Sr Sr O O Sr O O O Sn O O O Sn Sn Sr", "tags": "01110110100100100000110011110000010110001101001101000110001101001101100012212112121121211212222111121122221221122221211121122112121112212211212211111111111111111111", "positions_angstrom": [[3.617, 1.126, 7.339], [1.514, 1.173, 10.652], [8.583, 2.592, 13.565], [8.076, 0.913, 10.2], [2.63, 7.328, 5.513], [3.875, 3.717, 13.253], [4.968, 0.61, 13.054], [6.095, 4.151, 5.75], [4.223, 2.069, 13.252], [1.507, 3.139, 6.135], [9.418, 0.23, 5.967], [0.325, 4.761, 10.386], [2.141, 4.634, 5.896], [0.182, 6.115, 5.958], [6.222, 2.863, 10.093], [10.441, 2.784, 5.803], [6.279, 2.517, 5.94], [1.749, 6.162, 6.289], [7.219, 9.412, 6.818], [8.988, 1.961, 7.889], [1.283, 2.153, 11.86], [9.995, 3.301, 13.341], [2.459, 2.173, 5.239], [8.832, 9.543, 6.919], [5.075, 4.357, 14.182], [4.041, 8.9, 10.643], [10.198, 7.289, 11.086], [2.302, 3.784, 13.696], [9.32, 8.074, 6.523], [2.61, 7.685, 8.608], [4.846, 8.746, 6.28], [6.202, 2.205, 7.539], [6.778, 5.261, 6.74], [7.602, 10.339, 14.21], [9.443, 6.507, 6.894], [0.187, 1.157, 9.746], [7.639, 2.682, 12.196], [1.699, 2.822, 7.73], [9.465, 6.393, 8.526], [7.808, 2.2, 5.488], [0.438, 7.268, 12.57], [5.847, 7.118, 11.027], [3.26, 8.761, 6.056], [8.261, 5.742, 10.735], [5.09, 1.649, 5.223], [9.194, 1.832, 6.265], [2.794, 1.584, 9.774], [2.523, 8.873, 11.236], [9.324, 9.931, 8.418], [1.826, 8.187, 9.903], [3.969, 6.852, 8.922], [2.619, 8.9, 7.534], [6.53, 4.688, 8.24], [1.743, 10.271, 11.383], [6.951, 1.754, 11.044], [3.077, 2.262, 8.366], [6.088, 8.315, 7.186], [6.265, 6.781, 6.695], [9.711, 5.933, 10.141], [3.876, 4.381, 11.802], [3.602, 1.123, 5.708], [5.897, 0.714, 11.645], [8.343, 5.433, 6.396], [1.749, 6.509, 7.896], [8.729, 0.992, 13.899], [10.082, 8.015, 13.724], [5.746, 3.326, 8.617], [9.27, 0.92, 9.085], [4.934, 7.732, 9.934], [5.972, 8.356, 8.818], [3.092, 10.142, 5.206], [4.138, 3.494, 8.467], [4.42, 2.696, 19.324], [0.509, 7.938, 21.172], [0.558, 9.689, 23.127], [6.923, 9.652, 19.476], [1.924, 9.688, 21.652], [4.027, 4.411, 17.516], [7.995, 9.471, 15.562], [7.173, 2.681, 21.671], [0.308, 7.951, 19.037], [5.761, 0.936, 21.182], [8.203, 2.599, 17.889], [6.906, 7.888, 17.544], [9.764, 4.432, 22.763], [1.69, 7.942, 17.497], [8.616, 9.685, 23.192], [10.689, 4.393, 19.132], [1.5, 4.573, 17.654], [8.284, 4.431, 21.384], [9.276, 4.347, 17.552], [7.172, 6.182, 21.67], [3.359, 9.686, 23.187], [8.618, 6.185, 23.192], [1.923, 2.687, 21.65], [7.808, 3.305, 14.793], [5.547, 7.934, 19.016], [4.053, 0.984, 17.512], [6.706, 4.55, 17.207], [7.176, 9.683, 21.666], [1.552, 0.843, 17.71], [4.402, 6.238, 19.243], [5.802, 2.681, 23.143], [5.757, 4.431, 21.184], [1.922, 6.188, 21.652], [3.039, 7.938, 21.368], [2.065, 2.618, 15.936], [8.287, 7.933, 21.379], [9.763, 7.934, 22.762], [5.445, 4.415, 19.029], [9.667, 6.204, 19.316], [5.758, 7.927, 21.184], [8.617, 2.681, 23.196], [9.765, 0.934, 22.761], [5.803, 6.18, 23.143], [2.862, 9.83, 17.872], [0.507, 4.436, 21.171], [5.462, 0.963, 19.023], [1.649, 9.616, 19.538], [9.409, 7.954, 17.495], [0.56, 2.687, 23.128], [2.797, 2.668, 17.706], [6.925, 2.808, 19.429], [4.506, 4.435, 22.765], [5.802, 9.684, 23.133], [2.892, 6.09, 17.883], [1.679, 6.248, 19.534], [3.041, 0.935, 21.366], [9.555, 2.63, 19.365], [4.506, 7.934, 22.765], [6.929, 6.104, 19.465], [6.813, 6.409, 13.857], [10.691, 0.915, 19.102], [3.037, 4.44, 21.368], [0.559, 6.185, 23.129], [8.159, 9.686, 17.779], [0.512, 0.941, 21.17], [4.507, 0.934, 22.763], [9.333, 0.955, 17.466], [1.595, 2.716, 19.477], [8.29, 0.934, 21.376], [8.268, 6.26, 17.879], [3.36, 2.686, 23.179], [3.36, 6.188, 23.184], [4.401, 9.629, 19.204], [4.152, 7.884, 17.165], [1.068, 4.087, 12.129], [2.568, 6.093, 15.623], [3.84, -0.484, 13.122], [6.254, 5.016, 11.804], [0.611, 4.509, 15.434], [2.538, 9.825, 15.712], [7.677, 9.128, 13.112], [1.96, 1.1, 14.14], [0.588, 5.754, 13.08], [1.946, 7.942, 12.46], [6.858, 0.954, 17.563], [8.249, 7.676, 14.528], [9.603, 9.671, 19.282], [8.504, 6.064, 15.752], [6.139, 0.502, 14.207], [6.709, 4.909, 15.23], [2.842, 7.964, 15.519], [7.869, 8.356, 10.815]]}, "run_times": ["melt and quench of 2 cells with the learned potential PET-MAD, 64 runs (164 atoms): 2,154 to 6,388 s each on 4 vCPUs (AMD EPYC, Intel Xeon).", "r²SCAN relaxation, 127 runs (164 atoms): 113 to 1,072 s each on 16 vCPUs (AMD EPYC, Intel Xeon).", "HSE06 single point, 3 runs (164 atoms): 432 to 1,224 s each on 16 vCPUs (AMD EPYC, Intel Xeon)."]}